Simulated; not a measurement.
{"formula": "ThMn2Ge2", "space_group": "I4/mmm", "property": "Bader charges", "method": {"name": "r²SCAN, with Bader's analysis of the density", "program": "our DFT code", "known_error": "In our tests on over 100 crystals, our DFT code's and VASP's mean charges of an element differed by 0.01 e in the median, and by about 0.3 e at most, in perchlorates, where our DFT code's match a calculation with all the electrons."}, "notes": ["A Bader charge is not an oxidation state: in a salt it's usually smaller, and in an alloy it also counts how the atoms share the space.", "Our own script averages the atoms' charges, and gives any maximum of the density on a bond between two like atoms of a non-metal or metalloid to those atoms.", "Electrons between the atoms, as in an electride, count as an atom's unless the density has a maximum there.", "The values leave out spin–orbit coupling.", "The remaining notes are on the crystal's structure and ground state.", "r²SCAN can give a metal moments that are too large, or that the real one lacks, and can choose the wrong order.", "r²SCAN's large moments on Mn made several metals' volumes over 5% too large in our tests."], "structure": {"cell": {"a": 4.115, "c": 11.139}, "sites": [["Th", "2a", 0, 0, 0], ["Mn", "4d", 0, 0.5, 0.25], ["Ge", "4e", 0, 0, 0.3827]], "relaxed_in": "r²SCAN", "starting_structure": "a calculated one from the Materials Project"}, "values": {"mean_charges_e": {"Th": 1.66, "Mn": 0.4, "Ge": -1.23}, "mean_basin_volumes_Å3": {"Th": 23.4, "Mn": 13.9, "Ge": 21.5}}, "ground_state": {"method": "r²SCAN", "program": "our DFT code", "energy_above_hull_meV_per_atom": 0, "magnetic_order": "antiferromagnetic"}, "repeats": [{"of": "Bader's analysis", "report": ["The program critic2 divided VASP's r²SCAN density of our DFT code's structure among the atoms by Bader's method.", "Bader charges, in e, as each element's mean: Th +1.66, Mn +0.39 and Ge −1.22."]}], "run_times": {"this_property": ["Our DFT code, r²SCAN single point with Bader charges (10 atoms, 432 k-points, spin-polarised): 38 s on 4 vCPUs (AMD EPYC)."]}}